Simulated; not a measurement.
{"formula": "Cu2MgRh4S8", "space_group": "R-3m", "property": "band gap under pressure", "method": {"name": "r²SCAN, from cells of slightly less and more volume with the shape and atoms relaxed, at 0 K", "program": "dft", "known_error": "In our tests of r²SCAN on nine mostly stiff crystals without moments, the gap's dE/d ln V was on average 1.0 eV from the measured one and its dE/dP 7 meV per GPa, though a soft crystal's error per GPa can be many times that."}, "notes": ["The remaining notes are on the crystal's structure and ground state.", "r²SCAN puts Cu's and Ag's filled d levels too high, so such a compound's gap is typically 0.6 to 1.1 eV too narrow, and can close."], "caution": "Some of these results are doubtful; see the notes after them.", "structure": {"cell": {"a": 6.958, "c": 17.733}, "sites": [["Cu", "6c", 0, 0, 0.1402], ["Mg", "3a", 0, 0, 0], ["Rh", "3b", 0, 0, 0.5], ["Rh", "9e", 0.5, 0, 0], ["S", "6c", 0, 0, 0.2643], ["S", "18h", 0.1533, 0.8467, 0.5861]], "relaxed_in": "r²SCAN", "starting_structure": "a calculated one from the Materials Project"}, "values": {"gap_slope_with_pressure_meV_per_GPa": -0.6, "gap_slope_with_log_volume_eV": 0.07, "least_direct_gap_slope_with_log_volume_eV": 0.31, "hydrostatic_bulk_modulus_GPa": 114}, "ground_state": {"method": "r²SCAN", "program": "dft", "energy_above_hull_meV_per_atom": 59, "band_gap_eV": 0.34, "magnetic_order": "none"}, "notes_on_the_results": {"notes": ["With 1% less and more volume (steps of 0.01 in ln V), and the shape and atoms relaxed, the pressure changes by +1.17 and −1.12 GPa, which is a bulk modulus of 114 GPa. Each 1% of volume changes a by 0.38% and c by 0.24%.", "The r²SCAN gap changes by 0 meV when squeezed and by +1 meV when stretched, so dE/d ln V is 0.07 eV and dE/dP is −0.6 meV per GPa.", "The least direct gap changes by −3 meV when squeezed and by +3 meV when stretched, so its dE/d ln V is 0.31 eV and its dE/dP is −2.7 meV per GPa.", "A slope of under 1 eV in the volume is within the method's error, so even its sign is unsure.", "The remaining notes are on the crystal's structure and ground state.", "Learned potentials relaxed some other structures of this formula and put them higher, and DFT didn't calculate them, so one may still be lower."]}, "run_times": {"this_property": ["r²SCAN relaxation in a fixed cell, 5 runs (15 atoms, 196 k-points): from 8 s (2 steps) to 11 s (4 steps) on 16 vCPUs (AMD EPYC), summing to 47 s.", "r²SCAN single point with band energies, 3 runs (15 atoms, bands at 29 k-points): from 15 s to 17 s (both of those: 98 k-points) on 4 vCPUs (AMD EPYC), summing to 48 s.", "Together these used 16 vCPU-minutes."]}}